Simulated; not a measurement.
{"formula": "ScNiRhAl", "space_group": "F-43m", "property": "plasma frequency and Fermi velocity", "method": {"name": "r²SCAN", "program": "The DFT code and BoltzTraP2 26.3.1", "known_error": "In our tests on 28 metals, its plasma frequencies missed the measured ones by 13% in the median and were mostly too high, most of all in the magnets Fe and FeSn, at 1.7 and 2.6 times the measured."}, "notes": ["BoltzTraP2 interpolated the bands from 120 irreducible k-points. The sums over the Fermi surface are at 300 K, without spin–orbit coupling. The plasma frequency is Drude's, unscreened. All electrons are taken to have one mean free path λ, which isn't calculated. Correlations that make electrons heavier are left out."], "caution": "The crystal's structure or ground state is in some doubt; see the notes after the results.", "structure": {"cell": {"a": 6.114}, "sites": [["Sc", "4a", 0, 0, 0], ["Ni", "4c", 0.25, 0.25, 0.25], ["Rh", "4d", 0.75, 0.75, 0.75], ["Al", "4b", 0.5, 0.5, 0.5]], "relaxed_in": "r²SCAN", "starting_structure": "a calculated one from the Open Quantum Materials Database"}, "values": {"plasma_frequency_eV": 5.39, "rms_fermi_velocity_1e5_m_per_s": 4.95, "resistivity_times_mean_free_path_1e-16_ohm_m2": 8.91}, "ground_state": {"method": "r²SCAN", "program": "dft", "energy_above_hull_meV_per_atom": 50, "magnetic_order": "none", "kind_of_order_is_decided_in_this_method": false}, "notes_on_the_results": {"notes": ["On their own k-mesh, these sums have 0.65 states per eV and atom at the Fermi level.", "The remaining notes are on the crystal's structure and ground state.", "The magnetic order is undecided, since the lowest states are too close to rank with confidence."]}, "run_times": {"this_property": ["r²SCAN single point with band energies, 3 runs (4 atoms, 9×9×9 k-mesh): from 7 s (bands at 56 k-points) to 13 s (bands at 320 k-points) on 4 vCPUs (AMD EPYC), summing to 29 s.", "BoltzTraP2, band interpolation and Boltzmann transport, 2 runs (4 atoms, 3 bands): 7 s (56 irreducible k-points) and 7 s (120 irreducible k-points) on 4 vCPUs (AMD EPYC).", "Together these used 2.9 vCPU-minutes."]}}